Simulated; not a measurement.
{"formula": "ZrSe2", "space_group": "P2_1/m", "property": "band gap under pressure", "method": {"name": "r²SCAN, from cells of slightly less and more volume with the shape and atoms relaxed, at 0 K", "program": "dft", "known_error": "In our tests of r²SCAN on nine mostly stiff crystals without moments, the gap's dE/d ln V was on average 1.0 eV from the measured one and its dE/dP 7 meV per GPa, though a soft crystal's error per GPa can be many times that."}, "structure": {"cell": {"a": 5.414, "b": 3.97, "c": 6.935, "beta": 107.93}, "sites": [["Zr", "2e", 0.1346, 0.25, 0.2737], ["Se", "2e", 0.7232, 0.25, 0.4308], ["Se", "2e", 0.7281, 0.25, 0.9352]], "relaxed_in": "r²SCAN", "starting_structure": "a calculated one from the Alexandria database"}, "values": {"gap_slope_with_pressure_meV_per_GPa": -51.3, "gap_slope_with_log_volume_eV": 3.33, "least_direct_gap_slope_with_log_volume_eV": 3.21, "hydrostatic_bulk_modulus_GPa": 65.0}, "ground_state": {"method": "r²SCAN", "program": "dft", "energy_above_hull_meV_per_atom": 72, "band_gap_eV": 0.9, "magnetic_order": "none"}, "notes_on_the_results": {"notes": ["With 2% less and more volume (steps of 0.02 in ln V), and the shape and atoms relaxed, the pressure changes by +1.38 and −1.22 GPa, which is a bulk modulus of 65.0 GPa. Each 1% of volume changes a by 0.38%, b by 0.38% and c by 0.19%, and the angles too.", "The r²SCAN gap changes by −68 meV when squeezed and by +65 meV when stretched, so dE/d ln V is 3.33 eV and dE/dP is −51.3 meV per GPa.", "The least direct gap changes by −63 meV when squeezed and by +65 meV when stretched, so its dE/d ln V is 3.21 eV and its dE/dP is −49.3 meV per GPa.", "The remaining notes are on the crystal's structure and ground state.", "The crystal lies 72 meV per atom above another structure of this formula, one from the Materials Project in space group P-3m1.", "At its size, the gap in r²SCAN is typically 20 to 40% too narrow, by our tests, and can be under half the real one."]}, "run_times": {"this_property": ["r²SCAN relaxation in a fixed cell, 9 runs (6 atoms, 270 k-points): from 5 s (1 step) to 19 s (5 steps) on 16 vCPUs (Intel Xeon), summing to 2.0 min.", "r²SCAN single point with band energies, 3 runs (6 atoms): from 11 s (72 k-points, bands at 77 k-points) to 14 s (168 k-points, bands at 77 k-points) on 4 vCPUs (Intel Xeon), summing to 38 s.", "Together these used 35 vCPU-minutes."]}}